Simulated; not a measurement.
{"formula": "Li4BiCoO6", "space_group": "C2", "property": "electric field gradients and quadrupole couplings", "method": {"name": "r²SCAN+U (U = 2.3 eV on Co)", "program": "dft", "known_error": "In our tests on 74 crystals, none a known magnet or with a U, 83 quadrupole couplings lay typically 10% from the measured ones, but small ones can be far off, and in four salts with nearly degenerate d orbitals Fe's Mössbauer splittings were mostly 1.6 to 3 times too large."}, "notes": ["The gradients are for atoms at rest. Vzz is the tensor's principal value of largest size. A coupling is the size of eQVzz/h, for the isotope's tabulated quadrupole moment Q (Stone, IAEA, INDC(NDS)-0833, 2021, and for Bi arXiv:2503.19488). A site's number counts its element's sites in the structure's order. The gradients are calculated with harder PAW data than usual, which can change the gradients at elements other than Bi by about a tenth.", "Spin–orbit coupling is left out, which can move the gradients at and beside Bi. In our tests it moved some heavy elements' by next to nothing, and Bi's in Bi₂Se₃ by over half.", "The remaining notes are on the crystal's structure and ground state.", "In a compound of low-spin Fe, Co or Ni without moments, the gap in r²SCAN+U can be too wide as well as too narrow."], "caution": "Some of these results are doubtful; see the notes after them.", "values": {"sites": {"Li1": {"Vzz_1e21_V_per_m2": -0.143, "asymmetry": 0.49, "isotope": "7Li", "quadrupole_coupling_size_MHz": 0.139, "highest_NQR_line_MHz": 0.072}, "Li2": {"Vzz_1e21_V_per_m2": -0.08, "asymmetry": 0.78, "isotope": "7Li", "quadrupole_coupling_size_MHz": 0.077, "highest_NQR_line_MHz": 0.042}, "Li3": {"Vzz_1e21_V_per_m2": 0.087, "asymmetry": 0.88, "isotope": "7Li", "quadrupole_coupling_size_MHz": 0.084, "highest_NQR_line_MHz": 0.047}, "Li4": {"Vzz_1e21_V_per_m2": 0.019, "asymmetry": 0.56, "isotope": "7Li", "quadrupole_coupling_size_MHz": 0.019, "highest_NQR_line_MHz": 0.01}, "Bi": {"Vzz_1e21_V_per_m2": 11.5, "asymmetry": 0.43, "Vzz_axis": "at 67° to its shortest bond (to O)", "isotope": "209Bi", "quadrupole_coupling_size_MHz": 118, "highest_NQR_line_MHz": 19.3}, "Co": {"Vzz_1e21_V_per_m2": -0.184, "asymmetry": 0.61, "isotope": "59Co", "quadrupole_coupling_size_MHz": 1.86, "highest_NQR_line_MHz": 0.384}, "O1": {"Vzz_1e21_V_per_m2": -8.45, "asymmetry": 0.65, "isotope": "17O", "quadrupole_coupling_size_MHz": 5.23, "highest_NQR_line_MHz": 1.47}, "O2": {"Vzz_1e21_V_per_m2": -8.83, "asymmetry": 0.68, "isotope": "17O", "quadrupole_coupling_size_MHz": 5.46, "highest_NQR_line_MHz": 1.52}, "O3": {"Vzz_1e21_V_per_m2": -8.24, "asymmetry": 0.64, "isotope": "17O", "quadrupole_coupling_size_MHz": 5.1, "highest_NQR_line_MHz": 1.43}}}, "structure": {"cell": {"a": 5.141, "b": 9.04, "c": 5.098, "beta": 108.03}, "sites": [["Li", "2a", 0, 0, 0], ["Li", "2a", 0, 0.294, 0], ["Li", "2a", 0, 0.6176, 0], ["Li", "2b", 0, 0.4686, 0.5], ["Bi", "2b", 0, 0.8027, 0.5], ["Co", "2b", 0, 0.1342, 0.5], ["O", "4c", 0.2211, 0.9798, 0.7332], ["O", "4c", 0.2281, 0.2832, 0.7306], ["O", "4c", 0.2364, 0.1382, 0.2702]], "relaxed_in": "r²SCAN+U (U = 2.3 eV on Co)", "starting_structure": "a calculated one from the Open Quantum Materials Database"}, "ground_state": {"method": "r²SCAN+U", "program": "dft", "energy_above_hull_meV_per_atom": 2, "magnetic_order": "none"}, "notes_on_the_results": {"notes": ["By Löwdin's projections, Bi's p orbital along the axis of Vzz holds 0.58 electrons, and the two across it 0.59 each on average. These counts move charge from anions to cations, so they compare only between sites with like neighbours, and to about 0.03 electron. In our tests an imbalance of under 0.2 electron followed the gradient poorly.", "Where the asymmetry is near 1, Vzz's sign and axis say little."]}, "run_times": {"this_property": ["r²SCAN+U single point with electric field gradients (12 atoms, 320 k-points, 800 eV cutoff): 38 s on 4 vCPUs (AMD EPYC).", "r²SCAN+U single point (12 atoms, 320 k-points): 69 s on 4 vCPUs (Intel Xeon).", "Together these used 7.1 vCPU-minutes."]}}